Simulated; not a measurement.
{"title": "Br₂ breaking its Br–Br bond, on bare monoclinic WO₃(001)", "sort": "an etchant's dissociation", "process": "chemical etching, by neutral molecules or atoms in a vacuum, with no ions, light or solvent", "equation": "the surface + Br₂(g) → Br (on 1 O) + Br (on 1 W)", "notation": "A star marks an atom that is bound to the rest of the solid, a dot a dangling bond, and (g) one molecule or atom in the gas.", "surface": "bare monoclinic WO₃(001).", "molecules": ["Br₂, bromine"], "series": [{"series": "A molecule breaks one of its bonds on a bare surface (the surface: bare monoclinic WO₃(001))", "what_changes": "the etchant", "here": "Br₂"}, {"series": "A molecule breaks one of its bonds on a bare surface (the etchant: Br₂)", "what_changes": "the surface and its site", "here": "bare monoclinic WO₃(001)"}], "method": {"slab": "The slab was cut from the bulk crystal, with 4 layers of octahedra, of which the lowest 2 are held. Half of the outer W keep their upright O. Its back is bare and relaxed. For this record DFT relaxed all but the 64 held atoms of the slab's 128 (W₃₂O₉₆), in a periodic cell of 10.42 by 10.42 Å at 90° (1.08 nm²) that is 30 Å high.", "dft": "Plane-wave PAW DFT, with a cutoff of 540 eV (around which the plane waves fade out), a 2×2 mesh of k-points shifted from Γ by 0.5 and 0.5 of a step, Gaussian smearing of 0.01 eV and a dipole correction. Each gas is one molecule in a box, at the same cutoff. Structures were converged on r²SCAN+rVV10's own forces, to 0.03 eV/Å unless a doubt says otherwise, by our optimiser, in which a learned potential only chooses the next point. Each energy is then a single point with a search for lower electronic states, magnetic ones included. The values in HSE06-D3(BJ), rev-vdW-DF2 and RPBE are such single points on r²SCAN+rVV10's structures, and not those methods' own minima or saddles. RPBE has no dispersion term, so can put a state that dispersion binds, as it does a large adsorbed molecule, far too high.", "search": "Paths were searched with the potential PET-MAD (PET-MAD-S 1.6, learned from r²SCAN without spin), with D3(BJ) added. From 9 choices of reacting atoms it relaxed 112 poses with the bonds half made, tried to climb from 16 of them to saddles, and drove the bonds from 10 other starts, and found 21 paths, repeats included. 2 of the lowest paths were then tried in DFT. The record gives one that runs downhill from the gas if there is one, and otherwise the lowest, preferring those without side reactions. Each saddle has a negative curvature in DFT, and was followed down on both sides. A lower path, or another reaction altogether, may exist. Any barrier between the gas and the path's start wasn't searched for in DFT. Beside those counts, a second search from 40 new starts, with another learned potential, offered DFT no further path. The lowest product was sought from poses of the whole gas, and then by 426 relaxations in another learned potential, with the fragments set down at random sites or as in like cases' products. DFT relaxed 5 of the forms that those searches gave. The times that are listed leave out those searches' runs on the potentials.", "zero_point_terms": "They are harmonic, from the vibrations of 10 atoms at and around the reacting bonds, with all the others held.", "warnings": "The optimiser's points go through the program's interface for dynamics, which can warn of a trajectory's energy whenever the search jumps to an unrelated structure. A real change of electronic state at a given structure shows against its single point, and is then listed as a doubt."}, "known_errors": ["This sort of step hasn't been checked against measurements. Where 17 saddles from the same search were set against experiments, mostly for small molecules on silicon and metals, r²SCAN+rVV10's energy from the gas was off by 0.38 eV on average (70% of their mean size), and too low in 16.", "In a random 44 steps with a whole barrier, a harder search from another seed moved that by a mean 0.04 eV (3%), and lowered no highest saddle by over 0.05 eV, but in two it found only a barrier 0.3 or 0.5 eV (5 or 48%) higher. Of eight with a partial or stray path, it lowered one by 1.05 eV (75% of those barriers' mean). Of 11 with no barrier, it gave a saddle in one. ", "Energies are electronic ones, extrapolated to no smearing, with no zero-point, thermal or entropy terms and no spin–orbit coupling. They hold for this slab and coverage, and the slab's size wasn't varied for this case.", "The usual search tries only some starts, at nearby pairs of sites, so for a dissociation it can miss a much easier route, such as an attack from another side or by a farther atom."], "doubts": ["The crystal's relaxed lattice is up to 2.5% from the measured one (Acta Cryst. B 25, 1420), and the slab's W planes lie 3 to 4% further apart than in that relaxed crystal."], "reacting_bonds": {"mechanism_searched": "One Br–Br bond parts. The halves were drawn towards open atoms of the surface, but are free to end anywhere, or to part further.", "site_and_mechanism": "with Br drawn to W and Br to O", "bonds_to_break": ["Br129–Br130"], "pairs_that_the_search_drew_together": ["W107–Br129", "O128–Br130"]}, "outcome": "One saddle was found on the path.", "values": [{"quantity": "barrier", "definition": "The energy of the saddle less that of the path's start.", "eV": {"r²SCAN+rVV10": 1.57, "HSE06-D3(BJ)": 1.98, "rev-vdW-DF2": 1.52, "RPBE": 1.92}, "agreement": "The slab's 3 methods with dispersion span 0.46 eV, or 29% of r²SCAN+rVV10's value.", "zero_point_term_to_add_eV": {"r²SCAN+rVV10": -0.01}}, {"quantity": "saddle's energy from the gas", "definition": "The energy of the saddle less that of the reactants apart. It's negative where the saddle lies below the gas's level.", "eV": {"r²SCAN+rVV10": 0.97, "HSE06-D3(BJ)": 1.37, "rev-vdW-DF2": 1.05, "RPBE": 2.18}, "agreement": "The slab's 3 methods with dispersion agree on the sign, and span 0.40 eV, or 41% of r²SCAN+rVV10's value. RPBE, without dispersion, has the same sign as r²SCAN+rVV10.", "zero_point_term_to_add_eV": {"r²SCAN+rVV10": 0.01}}, {"quantity": "reverse barrier", "definition": "The energy of the saddle less that of the path's end.", "eV": {"r²SCAN+rVV10": 0.36, "HSE06-D3(BJ)": 0.39, "rev-vdW-DF2": 0.27, "RPBE": 0.16}, "agreement": "The slab's 3 methods with dispersion span 0.12 eV, or 33% of r²SCAN+rVV10's value.", "zero_point_term_to_add_eV": {"r²SCAN+rVV10": -0.02}}, {"quantity": "largest rise", "definition": "Each method's own largest rise from one state to a later one, between the reactants and the products, among the states that it calculated. In r²SCAN+rVV10 it's from the path's start to the saddle.", "eV": {"r²SCAN+rVV10": 1.57, "HSE06-D3(BJ)": 1.98, "rev-vdW-DF2": 1.52, "RPBE": 2.18}, "agreement": "The slab's 3 methods with dispersion span 0.46 eV, or 29% of r²SCAN+rVV10's value.", "zero_point_term_to_add_eV": {"r²SCAN+rVV10": -0.01}}, {"quantity": "adsorption energy", "definition": "The energy of the path's start less that of the reactants apart. It's negative where the gas binds, before it reacts. Only places near the reacting sites were searched.", "eV": {"r²SCAN+rVV10": -0.6, "HSE06-D3(BJ)": -0.62, "rev-vdW-DF2": -0.47, "RPBE": 0.26}, "agreement": "The slab's 3 methods with dispersion agree on the sign, and span 0.15 eV, or 25% of r²SCAN+rVV10's value. RPBE, without dispersion, has the opposite sign to r²SCAN+rVV10.", "zero_point_term_to_add_eV": {"r²SCAN+rVV10": 0.02}}, {"quantity": "reaction energy", "definition": "The energy of the path's end less that of the reactants apart. It's negative where the step releases energy. The product is the minimum in which this path ends, and may not be the lowest.", "eV": {"r²SCAN+rVV10": 0.61, "HSE06-D3(BJ)": 0.98, "rev-vdW-DF2": 0.78, "RPBE": 2.03}, "agreement": "The slab's 3 methods with dispersion agree on the sign, and span 0.37 eV, or 61% of r²SCAN+rVV10's value. RPBE, without dispersion, has the same sign as r²SCAN+rVV10.", "zero_point_term_to_add_eV": {"r²SCAN+rVV10": 0.03}}], "rate_constants": {"about": "log₁₀ of rates in s⁻¹ over one saddle at one site, by harmonic transition-state theory. Each takes its method's energies, and r²SCAN+rVV10's quantum vibrations of the atoms that the zero-point terms cover, with those under 50 cm⁻¹ raised to that. The spread is that of the methods with dispersion. It isn't the whole error, since tunnelling, other paths, anharmonic motion and the other atoms' entropy are left out. None is given where a barrier is too low for the theory, or from a molecule that the method binds by under 3kT. They haven't been checked against measurements, and aren't rates of growth or etching.", "tables": [{"of": "From the gas over the saddle. It's for a free site and an ideal gas at 1 Torr, and holds while adsorbed molecules mostly desorb again. None is given where they would mostly fill the site.", "rates": [{"celsius": 25, "log10_per_second": {"r²SCAN+rVV10": -15.7, "HSE06-D3(BJ)": -22.4, "rev-vdW-DF2": -17.0, "RPBE": -36.2}, "spread_in_decades": 6.7}, {"celsius": 250, "log10_per_second": {"r²SCAN+rVV10": -8.3, "HSE06-D3(BJ)": -12.2, "rev-vdW-DF2": -9.1, "RPBE": -20.1}, "spread_in_decades": 3.9}, {"celsius": 600, "log10_per_second": {"r²SCAN+rVV10": -4.3, "HSE06-D3(BJ)": -6.6, "rev-vdW-DF2": -4.8, "RPBE": -11.3}, "spread_in_decades": 2.3}]}, {"of": "From the path's start over the saddle. The molecule can desorb instead, so this doesn't rank gases by how readily they react.", "rates": [{"celsius": 25, "log10_per_second": {"r²SCAN+rVV10": -14.7, "HSE06-D3(BJ)": -21.6, "rev-vdW-DF2": -13.9, "RPBE": null}, "spread_in_decades": 7.7}, {"celsius": 250, "log10_per_second": {"r²SCAN+rVV10": -3.4, "HSE06-D3(BJ)": -7.3, "rev-vdW-DF2": -2.9, "RPBE": null}, "spread_in_decades": 4.4}, {"celsius": 600, "log10_per_second": {"r²SCAN+rVV10": 2.7, "HSE06-D3(BJ)": 0.3, "rev-vdW-DF2": 2.9, "RPBE": null}, "spread_in_decades": 2.6}]}, {"of": "Backwards from the path's end over the saddle.", "rates": [{"celsius": 25, "log10_per_second": {"r²SCAN+rVV10": 6.5, "HSE06-D3(BJ)": 6.1, "rev-vdW-DF2": 8.1, "RPBE": 9.9}, "spread_in_decades": 2.0}, {"celsius": 250, "log10_per_second": {"r²SCAN+rVV10": 9.1, "HSE06-D3(BJ)": 8.8, "rev-vdW-DF2": 10.0, "RPBE": 11.0}, "spread_in_decades": 1.2}, {"celsius": 600, "log10_per_second": {"r²SCAN+rVV10": 10.4, "HSE06-D3(BJ)": 10.3, "rev-vdW-DF2": 11.0, "RPBE": 11.6}, "spread_in_decades": 0.7}]}]}, "notes": ["A separate search over sites and conformers found no product of this equation alone that lies more than 0.05 eV below this path's.", "HSE06-D3(BJ)'s values are less sure, since the program warned of the surface before the step, the path's start, the saddle and the path's end (dispersion reference change).", "D3's coefficients for W switch near these structures, by a step of about 0.15 eV for each such atom, so HSE06-D3(BJ)'s values, and any that build on them, are less sure."], "states": {"about": "All of these are r²SCAN+rVV10's, unless a key names another method. An atom's number is its place in the cell, and a bonded neighbour is any atom within about 1.3 times the sum of the covalent radii, which at a saddle can be a mere contact. Energies count from the surface before the step, with any arriving gas far away. An imaginary wavenumber is from DFT's curvature along a direction that the optimiser's model gave, so its size is a lower limit. A slab's gap and edges are those of the whole thin slab at its k-points, surface states and underside included, so they aren't the material's own. Those points omit Γ, so they can overstate even the slab's gap, and serve only to compare states. Where a molecule has no bound empty level, its LUMO is a state of its box. The dipole is the whole cell's, and is positive where its positive end is on top.", "in_order": [{"state": "the surface before the step", "is": "a minimum", "bonded_neighbours_Å": {"W107": "O95 1.73, O101 1.85, O121 1.87, O105 1.90, O123 1.92", "O128": "W116 1.69"}, "bader_charges_e": {"W107": 3.13, "O128": -0.79}, "gap_eV": {"r²SCAN+rVV10": 2.05, "HSE06-D3(BJ)": 2.95}, "band_edges_from_the_vacuum_eV": {"r²SCAN+rVV10": {"highest_filled": -8.37, "lowest_empty": -6.32}, "HSE06-D3(BJ)": {"highest_filled": -9.12, "lowest_empty": -6.17}}, "dipole_e_Å": -0.01}, {"state": "the arriving gas", "is": "a molecule of Br₂", "lengths_Å": {"Br129–Br130": 2.29}, "bonded_neighbours_Å": {"Br129": "Br130 2.29", "Br130": "Br129 2.29"}, "bader_charges_e": {"Br129": 0.0, "Br130": 0.0}, "homo_lumo_gap_eV": {"r²SCAN+rVV10": 2.65, "HSE06-D3(BJ)": 3.71}}, {"state": "the path's start", "is": "a minimum", "energy_eV": -0.6, "lengths_Å": {"Br129–Br130": 2.3, "W107–Br129": 3.23, "O128–Br130": 3.22}, "bonded_neighbours_Å": {"W107": "O95 1.73, O101 1.86, O105 1.86, O123 1.91, O121 1.92", "O128": "W116 1.69", "Br129": "Br130 2.30", "Br130": "Br129 2.30"}, "bader_charges_e": {"W107": 3.12, "O128": -0.81, "Br129": 0.03, "Br130": 0.02, "sum over the atoms from the gas": 0.06}, "gap_eV": {"r²SCAN+rVV10": 1.35, "HSE06-D3(BJ)": 2.06}, "dipole_e_Å": 0.11}, {"state": "the saddle", "is": "a saddle", "energy_eV": 0.97, "lengths_Å": {"Br129–Br130": 3.07, "W107–Br129": 2.68, "O128–Br130": 1.86}, "imaginary_wavenumber_per_cm": 97, "bonded_neighbours_Å": {"W107": "O95 1.77, O105 1.83, O101 1.87, O123 1.92, O121 2.04, Br129 2.68", "O128": "W116 1.85, Br130 1.86", "Br129": "W107 2.68", "Br130": "O128 1.86"}, "bader_charges_e": {"W107": 3.09, "O128": -0.87, "Br129": -0.48, "Br130": 0.39, "sum over the atoms from the gas": -0.09}, "gap_eV": {"r²SCAN+rVV10": 0.29, "HSE06-D3(BJ)": 0.85}, "dipole_e_Å": -0.15}, {"state": "the path's end", "is": "a minimum", "energy_eV": 0.61, "lengths_Å": {"Br129–Br130": 5.26, "W107–Br129": 2.57, "O128–Br130": 1.79}, "bonded_neighbours_Å": {"W107": "O95 1.78, O105 1.82, O101 1.88, O123 1.93, O121 2.03, Br129 2.57", "O128": "Br130 1.79, W116 1.88", "Br129": "W107 2.57", "Br130": "O128 1.79"}, "bader_charges_e": {"W107": 3.08, "O128": -0.88, "Br129": -0.48, "Br130": 0.45, "sum over the atoms from the gas": -0.03}, "gap_eV": {"r²SCAN+rVV10": 0.69, "HSE06-D3(BJ)": 1.29}, "dipole_e_Å": -0.11}]}, "structures": {"about": "Positions in Å of the reacting groups and the atoms that hold them, with the vacuum along +z. The minima and saddles are r²SCAN+rVV10's. The slab is periodic in its plane, so two bonded atoms may be printed a cell apart.", "the path's start": "O95 9.04 6.18 17.77; O101 10.83 7.32 19.61; O105 10.58 4.69 19.54; W107 9.41 6.13 19.46; W116 6.83 8.75 20.15; O121 8.27 7.54 20.09; O123 8.03 4.97 20.10; O128 6.46 8.73 21.80; Br129 10.15 5.74 22.58; Br130 8.99 7.54 23.40", "the saddle": "O95 9.12 6.17 17.82; O101 10.88 7.31 19.58; O105 10.62 4.61 19.48; W107 9.50 6.06 19.54; W116 6.89 8.78 19.91; O121 8.25 7.61 19.97; O123 7.98 4.98 20.00; O128 6.40 8.63 21.69; Br129 9.91 5.91 22.19; Br130 7.28 7.40 22.77", "the path's end": "O95 9.17 6.13 17.78; O101 10.95 7.28 19.50; O105 10.67 4.56 19.49; W107 9.57 6.02 19.51; W116 6.97 8.73 19.87; O121 8.35 7.61 19.86; O123 8.02 4.95 19.92; O128 6.48 8.50 21.67; Br129 9.71 6.14 22.07; Br130 4.87 8.16 22.38"}, "run_times": ["search for the step's paths with the learned potential PET-MAD and D3(BJ) (130 atoms): 2,112 s on 16 vCPUs (AMD EPYC).", "starts for a second search with the learned potential PET-MAD and D3(BJ) (130 atoms): 383 s on 8 vCPUs (Intel Xeon).", "searches for saddles and their ends with a learned potential, and not DFT (130 atoms): 51 s on one shared H100.", "r²SCAN+rVV10 relaxation, with the learned potential PET-MAD choosing the steps, 10 runs (128 to 130 atoms): 137 to 1,071 s each on 16 vCPUs (AMD EPYC, AMD EPYC 9755, Intel Xeon, Intel Xeon 6975P-C).", "r²SCAN+rVV10 single point, with a search for lower electronic states, 13 runs (128 to 130 atoms): 206 to 767 s each on 16 vCPUs (AMD EPYC, AMD EPYC 9755, AMD EPYC 9R45, Intel Xeon, Intel Xeon 6975P-C).", "r²SCAN+rVV10 relaxation of a molecule in the DFT code, with the learned potential PET-MAD choosing the steps (2 atoms): 21 s on 8 vCPUs (AMD EPYC).", "r²SCAN+rVV10 single point of a molecule in the DFT code, with a search for lower electronic states (2 atoms): 22 s on 8 vCPUs (AMD EPYC).", "r²SCAN+rVV10 search for saddles and their ends in the DFT code, with the learned potential PET-MAD choosing the steps (130 atoms): 10,055 s on 16 vCPUs (Intel Xeon).", "rev-vdW-DF2 single point of a molecule in the DFT code, with a search for lower electronic states (2 atoms): 17 s on 8 vCPUs (AMD EPYC).", "RPBE single point of a molecule in the DFT code, with a search for lower electronic states (2 atoms): 7 s on 8 vCPUs (AMD EPYC).", "HSE06-D3(BJ) single point of a molecule in the DFT code, with a search for lower electronic states (2 atoms): 16 s on 8 vCPUs (AMD EPYC).", "rev-vdW-DF2 single point, with a search for lower electronic states (128 atoms): 211 s on 16 vCPUs (AMD EPYC).", "RPBE single point, with a search for lower electronic states (128 atoms): 202 s on 16 vCPUs (Intel Xeon).", "HSE06-D3(BJ) single point, with a search for lower electronic states (128 atoms): 42 s on one H100.", "rev-vdW-DF2 single points on 3 structures in the DFT code, with a search for lower electronic states (130 atoms): 943 s on 16 vCPUs (Intel Xeon).", "RPBE single points on 3 structures in the DFT code, with a search for lower electronic states (130 atoms): 861 s on 16 vCPUs (Intel Xeon).", "HSE06-D3(BJ) single points on 3 structures in the DFT code, with a search for lower electronic states (130 atoms): 97 s on one H100.", "r²SCAN+rVV10 force constants by finite differences in the DFT code, 4 runs (128 to 130 atoms): 727 to 2,461 s each on 16 vCPUs (AMD EPYC, Intel Xeon).", "r²SCAN+rVV10 force constants by finite differences in the DFT code (2 atoms): 33 s on 8 vCPUs (AMD EPYC)."]}